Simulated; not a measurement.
{"formula": "PtCu", "space_group": "R-3m", "property": "Bader charges", "method": {"name": "r²SCAN, with Bader's analysis of the density", "program": "our DFT code", "known_error": "In our tests on over 100 crystals, our DFT code's and VASP's mean charges of an element differed by 0.01 e in the median, and by about 0.3 e at most, in perchlorates, where our DFT code's match a calculation with all the electrons."}, "notes": ["A Bader charge is not an oxidation state: in a salt it's usually smaller, and in an alloy it also counts how the atoms share the space.", "Our own script averages the atoms' charges, and gives any maximum of the density on a bond between two like atoms of a non-metal or metalloid to those atoms.", "Electrons between the atoms, as in an electride, count as an atom's unless the density has a maximum there.", "The values leave out spin–orbit coupling."], "caution": "The crystal's structure or ground state is in some doubt; see the notes after the results.", "values": {"mean_charges_e": {"Pt": -0.34, "Cu": 0.34}, "mean_basin_volumes_Å3": {"Pt": 16.4, "Cu": 10.9}}, "structure": {"cell": {"a": 2.72, "c": 12.748}, "sites": [["Pt", "3a", 0, 0, 0], ["Cu", "3b", 0, 0, 0.5]], "relaxed_in": "r²SCAN", "starting_structure": "a calculated one from the Materials Project"}, "ground_state": {"method": "r²SCAN", "program": "our DFT code", "energy_above_hull_meV_per_atom": 0, "magnetic_order": "none"}, "notes_on_the_results": {"notes": ["The remaining notes are on the crystal's structure and ground state.", "Learned potentials relaxed some other structures of this formula and put them higher, and DFT didn't calculate them, so one may still be lower."]}, "run_times": {"this_property": ["Our DFT code, r²SCAN single point with Bader charges (2 atoms, 8,788 k-points): 14 s on 4 vCPUs (Intel Xeon)."]}}